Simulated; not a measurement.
{"formula": "Cr3S4", "space_group": "P6_3/m", "property": "Bader charges", "method": {"name": "r²SCAN, with Bader's analysis of the density", "program": "our DFT code", "known_error": "In our tests on over 100 crystals, our DFT code's and VASP's mean charges of an element differed by 0.01 e in the median, and by about 0.3 e at most, in perchlorates, where our DFT code's match a calculation with all the electrons."}, "notes": ["Sites are numbered by element in the order of the structure's list, and are given only where an element's atoms differ by 0.05 e or more.", "A Bader charge is not an oxidation state: in a salt it's usually smaller, and in an alloy it also counts how the atoms share the space.", "Our own script averages the atoms' charges, and gives any maximum of the density on a bond between two like atoms of a non-metal or metalloid to those atoms.", "Electrons between the atoms, as in an electride, count as an atom's unless the density has a maximum there.", "The remaining notes are on the crystal's structure and ground state.", "A non-collinear magnetic order, of which none was calculated, may be lower.", "Without a U, r²SCAN can turn an insulating sulfide or selenide with moments into a metal, as r²SCAN did GaV₄S₈ in our tests, though most such metals had no gap in HSE06 either.", "r²SCAN can give a metal moments that are too large, or that the real one lacks, and can choose the wrong order.", "r²SCAN's large moments on Cr made several metals' volumes over 5% too large in our tests."], "caution": "The crystal's structure or ground state is in some doubt; see the notes after the results.", "values": {"mean_charges_e": {"Cr": 1.32, "S": -0.99}, "charges_of_unlike_sites_e": {"S1": -1.1, "S2": -0.96}, "mean_basin_volumes_Å3": {"Cr": 9.7, "S": 23.2}}, "structure": {"cell": {"a": 9.25, "c": 3.487}, "sites": [["Cr", "6h", 0.4825, 0.1323, 0.25], ["S", "2c", "1/3", "2/3", 0.25], ["S", "6h", 0.3555, 0.3131, 0.25]], "relaxed_in": "r²SCAN", "starting_structure": "a guess, made by putting other elements into another crystal's structure, and relaxing or resizing it with learned potentials"}, "ground_state": {"method": "r²SCAN", "program": "our DFT code", "energy_above_hull_meV_per_atom": 60, "magnetic_order": "antiferromagnetic"}, "notes_on_the_results": {"notes": ["The basins leave out 6% of the cell, where the density is under 0.001 electrons per bohr³.", "The remaining notes are on the crystal's structure and ground state.", "The crystal lies 60 meV per atom above another structure of this formula, one from the Materials Project in space group C2/m.", "In its magnetic order, a distortion strains the crystal by up to 0.6% and shifts atoms by up to 0.03 Å, which is averaged out in the structure that is given."]}, "run_times": {"this_property": ["Our DFT code, r²SCAN single point with Bader charges (14 atoms, 504 k-points, spin-polarised): 2.2 min on 16 vCPUs (AMD EPYC)."]}}